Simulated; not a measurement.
{"formula": "NaFeGaH6", "space_group": "P312", "property": "spin–orbit splittings at the band edges", "method": {"name": "r²SCAN with spin–orbit coupling", "program": "dft", "known_error": "In our tests on 11 semiconductors with no atom heavier than tellurium, r²SCAN's split-off energies were typically 5% under the measured ones (in Carrier and Wei, arXiv:cond-mat/0403409), while its gaps are usually too narrow, and its spin splittings have had only one test against measurement (Sakano et al., arXiv:1205.3005)."}, "notes": ["The bands, and so the gap, were made self-consistent with spin–orbit coupling, with no atom moved.", "Coordinates of k are in the reciprocal axes of the conventional cell.", "The remaining notes are on the crystal's structure and ground state.", "The gap in r²SCAN is typically 20 to 30% too narrow, by our tests."], "structure": {"cell": {"a": 4.271, "c": 5.131}, "sites": [["Na", "1a", 0, 0, 0], ["Fe", "1d", "1/3", "2/3", 0.5], ["Ga", "1f", "2/3", "1/3", 0.5], ["H", "6l", 0.0494, 0.3813, 0.306]], "relaxed_in": "r²SCAN", "starting_structure": "a calculated one from the Alexandria database"}, "values": {"r²SCAN_gap_without_the_coupling_eV": 1.69, "r²SCAN_gap_with_the_coupling_eV": 1.65, "valence_top_at": "near k = (0.64, −0.32, 0.38)", "conduction_bottom_at": "near k = (0.33, 0.33, 0.46)", "valence_spin_splitting_meV": 72, "conduction_spin_splitting_meV": 25}, "ground_state": {"method": "r²SCAN", "program": "dft", "energy_above_hull_meV_per_atom": 49, "magnetic_order": "none"}, "notes_on_the_results": {"notes": ["Without the coupling, neither edge is a threefold level that lies clear of the other bands, so no split-off energy is given.", "Spins at the valence edge: the band's two branches lie 72 meV apart, with their spins along [0 0 1]. The edge is a valley away from the k-points at which time reversal makes them meet, so it has no linear coefficient. Of such points the band comes nearest to the edge at M, 86 meV lower, near which its branches part by 2αk, with α of 0.14 eV Å roughly along [0 3 −1] and next to nothing across it.", "Spins at the conduction edge: the band's two branches lie 25 meV apart, with their spins along [0 0 1]. The edge is a valley away from the k-points at which time reversal makes them meet, so it has no linear coefficient."]}, "run_times": {"this_property": ["r²SCAN+SOC single point with band energies (9 atoms, 150 k-points, with a search for the band edges over many further k-points): 12 s on 16 vCPUs (Intel Xeon)."]}}